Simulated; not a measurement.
{"formula": "Cu2MgO4", "space_group": "I4_1/amd", "property": "band gap under pressure", "method": {"name": "r²SCAN, from cells of slightly less and more volume with the shape and atoms relaxed, at 0 K", "program": "dft", "known_error": "In our tests of r²SCAN on nine mostly stiff crystals without moments, the gap's dE/d ln V was on average 1.0 eV from the measured one and its dE/dP 7 meV per GPa, though a soft crystal's error per GPa can be many times that."}, "notes": ["The remaining notes are on the crystal's structure and ground state.", "In our tests on oxides and fluorides of Cu or Ag that is beyond divalent, the gap in r²SCAN was typically 45 to 65% narrower than HSE06's, which may itself be too wide."], "caution": "The crystal's structure or ground state is in some doubt; see the notes after the results.", "values": {"gap_slope_with_pressure_meV_per_GPa": -29.3, "gap_slope_with_log_volume_eV": 1.93, "least_direct_gap_slope_with_log_volume_eV": 2.12, "hydrostatic_bulk_modulus_GPa": 65.7}, "structure": {"origin_choice": 2, "cell": {"a": 5.409, "c": 10.755}, "sites": [["Cu", "8c", 0, 0, 0], ["Mg", "4b", 0, 0.25, 0.375], ["O", "16h", 0, 0.0241, 0.7466]], "relaxed_in": "r²SCAN", "starting_structure": "a calculated one from the Materials Project"}, "ground_state": {"method": "r²SCAN", "program": "dft", "energy_above_hull_meV_per_atom": 46, "band_gap_eV": 0.78, "magnetic_order": "none"}, "notes_on_the_results": {"notes": ["With 2% less and more volume (steps of 0.02 in ln V), and the shape and atoms relaxed, the pressure changes by +1.44 and −1.19 GPa, which is a bulk modulus of 65.7 GPa. Each 1% of volume changes a by 0.08% and c by 0.84%.", "The r²SCAN gap changes by −42 meV when squeezed and by +35 meV when stretched, so dE/d ln V is 1.93 eV and dE/dP is −29.3 meV per GPa.", "The least direct gap changes by −46 meV when squeezed and by +38 meV when stretched, so its dE/d ln V is 2.12 eV and its dE/dP is −32.3 meV per GPa.", "The remaining notes are on the crystal's structure and ground state.", "Another structure of this formula, one from the Materials Project in space group I4_1/a, lies 35 meV per atom below the crystal."]}, "run_times": {"this_property": ["r²SCAN relaxation in a fixed cell, 5 runs (14 atoms, 245 k-points): from 7 s (1 step) to 9 s (4 steps) on 16 vCPUs (AMD EPYC), summing to 41 s.", "r²SCAN single point with band energies, 3 runs (14 atoms, 147 k-points, bands at 43 k-points): 10 to 15 s each on 4 vCPUs (AMD EPYC), summing to 39 s.", "Together these used 14 vCPU-minutes."]}}